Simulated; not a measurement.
{"formula": "Ba2RuN2", "space_group": "I4/mmm", "property": "band gap", "method": {"name": "HSE06, without phonons or spin–orbit coupling, but for the values that name the coupling", "program": "dft", "known_error": "In our tests on 13 compounds of Ru, Rh or Os without moments, to which it gave under 2.3 eV, HSE06's gap was always wider than the measured one, by 0.35 eV on average."}, "notes": ["The change that spin–orbit coupling makes to the gap is from HSE06 made self-consistent with it.", "Coordinates of k are in the reciprocal axes of the conventional cell."], "caution": "Some of these results are doubtful; see the notes after them.", "structure": {"cell": {"a": 4.165, "c": 13.085}, "sites": [["Ba", "4e", 0, 0, 0.3612], ["Ru", "2a", 0, 0, 0], ["N", "4e", 0, 0, 0.1382]], "relaxed_in": "r²SCAN", "starting_structure": "a calculated one from the Materials Project"}, "values": {"band_gap_eV": 0.26, "gap_type": "indirect, but nearly direct", "valence_top_at": "zone-boundary point k = (0.5, 0.5, 0.5)", "conduction_bottom_at": "zone-boundary point k = (0.5, 0.5, 0)", "least_direct_gap_eV": 0.28, "least_direct_gap_at": "zone-boundary point k = (0.5, 0.5, 0)", "band_gap_with_spin_orbit_eV": 0.27, "least_direct_gap_with_spin_orbit_eV": 0.29}, "ground_state": {"method": "r²SCAN", "program": "dft", "energy_above_hull_meV_per_atom": 82, "band_gap_eV": 0.06, "magnetic_order": "none"}, "notes_on_the_results": {"notes": ["At their nearest, the two edges' k-points lie 0.24 Å⁻¹ apart.", "In so narrow a gap the coupling may have inverted the bands, which this calculation doesn't check."]}, "run_times": {"this_property": ["HSE06 single point with band energies, 4 runs (5 atoms, 147 k-points): from 9 s (bands at 2 k-points) to 15 s (bands at 7 k-points) on 16 vCPUs (AMD EPYC), summing to 47 s.", "HSE06 single point (5 atoms, 147 k-points): 10 s on 16 vCPUs (AMD EPYC).", "r²SCAN+SOC single point with band energies (5 atoms, 243 k-points, with a search for the band edges over many further k-points): 11 s on 16 vCPUs (Intel Xeon).", "HSE06+SOC single point with band energies, 3 runs (5 atoms, 147 k-points): from 48 s to 60 s (both of those: bands at 4 k-points) on 16 vCPUs (AMD EPYC), summing to 2.7 min.", "Together these used 61 vCPU-minutes."]}}